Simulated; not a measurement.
{"material": "amorphous Sn₆₂In₂₄Ga₈Si₆ oxide", "family": "amorphous oxide semiconductors", "design": {"base": "Sn", "second": "Ga", "second_percent": 8, "third": "Si", "third_percent": 6, "fourth": "In", "fourth_percent": 24}, "nominal_atomic_percent": {"Ga": 2.82, "In": 8.45, "O": 64.79, "Si": 2.11, "Sn": 21.83}, "method": "One cell of this glass, which learned potentials quenched from the melt and DFT then relaxed. One cell's values scatter about the glass's. Springs kept the hot anions from pairing. So fast a quench leaves more disorder than a real glass has, and the composition may really crystallise or unmix. VASP then calculated the cells in r²SCAN+rVV10 at one k-point, without spin. A cell counts as relaxed if no force is over 0.15 eV/Å. A learned potential proposes how the ions follow a strain or a field, and directions in which it slides are pinned. That can leave one cell's modulus a fifth too high. The moduli are Voigt's averages, an upper bound. Neighbours are counted within 1.32 times the cation's usual distance to its three nearest anions, and their means are over the cations. The mean bond length averages each kind of bond's median. The formation energy is from the elements' crystals and molecules, whose runs had their own cutoff and k-meshes, with no correction. The electrons' responses are plain r²SCAN's. ε∞ is from our DFT code, by perturbation theory on a 3×3×3 mesh, with the cells as VASP had relaxed them. The ions' part of κ is VASP's, with Born charges from a finite field at one k-point. The spectrum is VASP's, of independent electrons on a 3×3×3 mesh, with the empty bands raised by HSE06's shift. Tauc's line is fitted where α is 30,000 to 200,000 per cm, and no gap is given where it ends well below the cells' lowest transitions. The index is at 633 nm, from our DFT code's ε∞, with that spectrum's dispersion.", "check_against_measurements": {"summary": "Against measurements on dense films and bulk glasses of oxides and oxynitrides, this method's mean error, and its root-mean-square error in a change, were: density 1% low and 5% (45 cases); Young's modulus 18% low and 21% (29 cases); index 1% high and 3% (34 cases); dielectric constant κ 3% low and 37% (76 cases); Tauc gap 13% low and 23% (31 cases, and 1 with no value). Over amorphous materials of all sorts, they were 1% high and 2% for 50 bond lengths, and 1% high and 13% for 53 coordination numbers. No formation energy or thermal conductivity was compared. Those cases had ε∞ from VASP's finite field at one k-point, so the index and κ with our DFT code's ε∞ haven't been compared with measurements.", "properties": {"density": {"bar": "met", "least_change_taken_as_resolved": "12%"}, "Young's modulus": {"bar": "missed, with an error in a change of 21% (23% among films), against a bar of 11% and 64% for predicting no change", "least_change_taken_as_resolved": "26%"}, "refractive index": {"bar": "missed, with an error in a change of 4.1% among films, against a bar of 3.5% and 19% for predicting no change", "least_change_taken_as_resolved": "7%"}, "dielectric constant κ": {"bar": "missed, with an error in a change of 37% (45% among films), against a bar of 15% and 90% for predicting no change", "least_change_taken_as_resolved": "57%"}, "mean bond length": {"bar": "missed, with an error in a change of 2.7% among films, against a bar of 2% and 22% for predicting no change", "least_change_taken_as_resolved": "4%"}, "mean coordination number": {"bar": "missed, with an error in a change of 13% (15% among films), against a bar of 10% and 69% for predicting no change", "least_change_taken_as_resolved": "17%"}}}, "atoms_in_the_cell": {"Ga": 3, "In": 9, "O": 66, "Si": 2, "Sn": 22}, "density_g_per_cm3": 6.166, "youngs_modulus_gpa": 123.035, "mean_coordination": 5.694, "mean_bond_length_angstrom": 2.066, "formation_energy_ev_per_atom": -1.825, "static_dielectric_constant": 12.792, "refractive_index": 2.067, "bulk_modulus_gpa": 116.341, "shear_modulus_gpa": 46.473, "electronic_dielectric_constant": 4.064, "hse06_gap_between_levels_at_gamma_ev": 2.159, "failures": [], "structure_from_the_learned_potential": {"cubic_cell_side_angstrom": 11.02, "positions_angstrom": {"Ga": [[1.29, 1.179, 9.426], [8.346, 4.942, 2.204], [6.607, 8.679, 2.288]], "In": [[0.474, 8.725, 4.006], [7.415, 4.497, 6.246], [9.73, 1.701, 7.626], [9.089, 1.813, 10.954], [3.722, 2.931, 2.446], [7.684, 4.404, 9.877], [1.987, 1.319, 5.557], [1.759, 4.224, 8.119], [9.433, 1.849, 3.834]], "O": [[9.736, 3.851, 2.858], [6.916, 2.377, 10.545], [10.807, 6.63, 3.727], [10.84, 3.678, 7.585], [9.745, 8.472, 5.423], [0.697, 7.687, 11.006], [4.281, 8.266, 5.998], [2.314, 2.736, 9.584], [4.19, 2.229, 0.462], [1.729, 7.987, 7.181], [2.879, 0.559, 2.807], [3.732, 4.686, 10.648], [5.505, 10.184, 1.777], [1.661, 3.076, 2.213], [9.937, 10.238, 10.818], [3.689, 6.841, 1.233], [7.3, 6.584, 6.215], [7.758, 5.535, 3.842], [3.06, 10.972, 6.818], [0.369, 9.861, 2.057], [4.823, 2.956, 8.924], [2.591, 3.112, 6.621], [0.931, 5.438, 1.24], [6.692, 9.344, 6.206], [9.485, 10.558, 3.72], [1.066, 10.193, 5.305], [7.601, 8.815, 9.445], [5.355, 0.187, 10.095], [10.112, 1.33, 1.801], [4.612, 4.826, 2.437], [6.334, 5.981, 9.966], [3.016, 9.503, 0.761], [10.544, 1.643, 9.527], [4.758, 5.974, 4.88], [7.851, 0.601, 1.183], [2.454, 5.17, 4.012], [0.487, 1.52, 4.114], [9.431, 5.344, 6.159], [8.197, 8.823, 1.343], [5.776, 3.485, 5.567], [9.214, 10.749, 6.922], [9.095, 6.325, 1.168], [10.929, 9.402, 8.688], [5.052, 8.129, 3.35], [8.165, 0.767, 9.005], [7.018, 4.45, 1.056], [1.099, 5.483, 9.604], [9.488, 3.863, 10.804], [1.335, 0.638, 0.254], [3.412, 7.574, 9.711], [5.644, 1.976, 2.661], [0.495, 4.082, 5.036], [5.791, 0.961, 6.881], [4.709, 9.127, 8.303], [9.032, 6.248, 9.56], [4.831, 10.736, 4.544], [2.18, 10.357, 9.321], [9.257, 2.804, 5.787], [7.595, 3.322, 8.035], [7.527, 8.385, 3.96], [6.29, 7.311, 1.093], [0.816, 0.938, 7.48], [3.737, 2.456, 4.52], [2.507, 8.298, 3.409], [7.589, 0.951, 4.619], [3.407, 5.472, 7.334]], "Si": [[3.809, 3.102, 10.152], [10.358, 4.03, 6.087]], "Sn": [[1.067, 1.114, 2.206], [0.611, 4.694, 3.131], [4.853, 10.203, 6.554], [7.83, 7.383, 10.784], [1.26, 9.904, 7.271], [9.06, 9.956, 8.887], [3.769, 9.82, 2.818], [3.506, 7.442, 7.688], [5.995, 7.614, 5.181], [9.021, 6.769, 4.751], [5.351, 5.556, 0.71], [0.918, 9.651, 10.977], [8.339, 10.025, 5.262], [3.999, 9.69, 10.064], [3.804, 4.3, 5.574], [5.947, 1.051, 0.886], [2.285, 6.42, 10.946], [9.355, 10.353, 1.734], [6.351, 1.687, 8.683], [5.683, 1.598, 4.68], [10.465, 5.638, 10.836], [3.651, 6.551, 3.236]]}}, "structure_relaxed_by_dft": {"cubic_cell_side_angstrom": 11.018, "positions_angstrom": {"Ga": [[1.276, 1.166, 9.428], [8.347, 4.942, 2.211], [6.606, 8.681, 2.287]], "In": [[0.48, 8.716, 4.004], [7.448, 4.477, 6.193], [9.71, 1.72, 7.626], [9.084, 1.844, 10.961], [3.733, 2.938, 2.445], [7.676, 4.409, 9.854], [1.978, 1.312, 5.571], [1.765, 4.218, 8.117], [9.422, 1.857, 3.828]], "O": [[9.748, 3.845, 2.85], [6.91, 2.389, 10.543], [10.794, 6.63, 3.717], [10.845, 3.658, 7.576], [9.749, 8.495, 5.426], [0.714, 7.684, 10.996], [4.291, 8.25, 6.004], [2.312, 2.727, 9.58], [4.192, 2.238, 0.465], [1.752, 7.973, 7.162], [2.88, 0.57, 2.803], [3.725, 4.688, 10.636], [5.508, 10.197, 1.796], [1.666, 3.094, 2.224], [9.984, 10.182, 10.791], [3.676, 6.838, 1.238], [7.305, 6.577, 6.237], [7.781, 5.482, 3.894], [3.05, 10.955, 6.844], [0.372, 9.849, 2.077], [4.824, 2.951, 8.916], [2.599, 3.097, 6.63], [0.929, 5.445, 1.245], [6.686, 9.35, 6.176], [9.454, 10.56, 3.688], [1.079, 10.187, 5.291], [7.578, 8.819, 9.433], [5.331, 0.191, 10.1], [10.11, 1.329, 1.792], [4.618, 4.834, 2.436], [6.316, 5.981, 9.95], [3.035, 9.495, 0.781], [10.522, 1.642, 9.533], [4.775, 5.961, 4.878], [7.853, 0.596, 1.166], [2.453, 5.192, 4.021], [0.472, 1.516, 4.121], [9.478, 5.383, 6.176], [8.191, 8.83, 1.322], [5.772, 3.477, 5.586], [9.168, 10.797, 6.896], [9.084, 6.344, 1.18], [10.856, 9.304, 8.567], [5.061, 8.13, 3.361], [8.143, 0.743, 9.022], [7.008, 4.459, 1.058], [1.091, 5.466, 9.602], [9.481, 3.889, 10.813], [1.356, 0.649, 0.274], [3.419, 7.552, 9.716], [5.656, 1.977, 2.666], [0.519, 4.068, 5.031], [5.778, 0.955, 6.875], [4.718, 9.127, 8.309], [9.036, 6.275, 9.56], [4.803, 10.741, 4.551], [2.139, 10.303, 9.342], [9.238, 2.852, 5.766], [7.611, 3.303, 8.014], [7.547, 8.341, 3.95], [6.266, 7.325, 1.075], [0.799, 0.929, 7.487], [3.729, 2.463, 4.516], [2.51, 8.301, 3.413], [7.579, 0.967, 4.614], [3.416, 5.465, 7.331]], "Si": [[3.806, 3.1, 10.145], [10.373, 4.049, 6.084]], "Sn": [[1.068, 1.145, 2.214], [0.616, 4.705, 3.133], [4.842, 10.194, 6.557], [7.815, 7.391, 10.772], [1.234, 9.882, 7.257], [9.051, 9.947, 8.862], [3.773, 9.828, 2.839], [3.519, 7.428, 7.694], [6.006, 7.603, 5.19], [9.027, 6.781, 4.773], [5.342, 5.564, 0.701], [0.965, 9.643, 0.034], [8.334, 10.039, 5.245], [3.994, 9.674, 10.063], [3.805, 4.295, 5.578], [5.948, 1.054, 0.885], [2.285, 6.396, 10.942], [9.362, 10.35, 1.701], [6.351, 1.681, 8.673], [5.671, 1.602, 4.687], [10.46, 5.663, 10.841], [3.66, 6.558, 3.242]]}}, "run_times": ["r²SCAN response to a field in our DFT code, 4 runs (100 to 102 atoms): 29 to 39 s each on one H100."]}